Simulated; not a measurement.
{"formula": "Y8Sn5Ge", "space_group": "I-4", "property": "plasma frequency and Fermi velocity", "method": {"name": "r²SCAN", "program": "The DFT code and BoltzTraP2 26.3.1", "known_error": "In our tests on 28 metals, its plasma frequencies missed the measured ones by 13% in the median and were mostly too high, most of all in the magnets Fe and FeSn, at 1.7 and 2.6 times the measured."}, "notes": ["BoltzTraP2 interpolated the bands from 537 irreducible k-points. The sums over the Fermi surface are at 300 K, without spin–orbit coupling. The plasma frequency is Drude's, unscreened. All electrons are taken to have one mean free path λ, which isn't calculated. Correlations that make electrons heavier are left out."], "caution": "Some of these results are doubtful; see the notes after them.", "structure": {"cell": {"a": 9.203, "c": 9.278}, "sites": [["Y", "8g", 0.0673, 0.1901, 0.3039], ["Y", "8g", 0.0704, 0.3217, 0.9478], ["Sn", "2a", 0, 0, 0], ["Sn", "8g", 0.1228, 0.2499, 0.6263], ["Ge", "2c", 0, 0.5, 0.25]], "relaxed_in": "r²SCAN", "starting_structure": "a calculated one from the Alexandria database"}, "values": {"plasma_frequency_eV": 0.66, "rms_fermi_velocity_1e5_m_per_s": 2.43, "resistivity_times_mean_free_path_1e-16_ohm_m2": 371, "lowest_plasma_frequency_eV": 0.65, "highest_plasma_frequency_eV": 0.66, "resistivity_times_mean_free_path_along_best_axis_1e-16_ohm_m2": 371, "resistivity_times_mean_free_path_along_worst_axis_1e-16_ohm_m2": 373}, "ground_state": {"method": "r²SCAN", "program": "dft", "energy_above_hull_meV_per_atom": 11, "magnetic_order": "none"}, "notes_on_the_results": {"notes": ["The plasma frequency is 0.66 eV in the ab plane and 0.65 along c, with a root mean square of 0.66. On their own k-mesh, these sums have 0.079 states per eV and atom at the Fermi level.", "The resistivity times λ is 371 × 10⁻¹⁶ Ω m² in the ab plane and 373 along c, with a harmonic mean of 371.", "In this method it has few carriers, whose number rests on a slight overlap of the bands, so these figures are only rough."]}, "run_times": {"this_property": ["r²SCAN single point with band energies, 7 runs (14 atoms, 108 k-points): from 13 s (bands at 32 k-points) to 83 s (bands at 537 k-points) on 16 vCPUs (AMD EPYC), summing to 5.4 min.", "BoltzTraP2, band interpolation and Boltzmann transport, 4 runs (14 atoms, 9 bands): from 3 s (32 irreducible k-points) to 5 s (537 irreducible k-points) on 4 vCPUs (AMD EPYC), summing to 14 s.", "Together these used 87 vCPU-minutes."]}}